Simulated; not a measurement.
{"formula": "NdFeO3", "space_group": "Pnma", "property": "the gap and the moments in a hybrid functional", "method": {"name": "a hybrid functional, starting from the crystal as relaxed in r²SCAN+U (U = 2.5 eV on Fe)", "program": "dft", "settings": {"hybrid": "r2SCANh"}, "run_in": "r²SCANh", "as_run": ["The DFT code calculated the crystal as relaxed in r²SCAN+U, with no atom moved and in its magnetic order, in r²SCANh, which has 10% exact exchange at every range, with the rest of exchange and correlation from r²SCAN."], "in_general": "Bands and any moments are made self-consistent in the hybrid from the ground state's magnetic order, with atoms held and without spin–orbit coupling. The less a crystal screens, the more exact exchange it needs. In our tests against 125 nonmagnetic solids' measured gaps, HSE06 was mostly nearer where PBE0 gave under 5 eV, which averaged 0.5 too wide. PBE0 was nearer above. Beyond 6.5 eV both fell short. The DFT code gives the levels and the moments, and our own scripts find the band edges among them.", "caveats": ["The 4f electrons of Nd are held in the core, so these bands lack their levels, some of which may really lie inside a gap.", "Our PAW files hold the 4f electrons of Nd in the core, as those of a trivalent ion, so its 4f moments and levels are left out unless a method treats that shell by name."]}, "notes": ["The DFT code calculated the crystal as relaxed in r²SCAN+U, with no atom moved and in its magnetic order, in r²SCANh, which has 10% exact exchange at every range, with the rest of exchange and correlation from r²SCAN.", "The 4f electrons of Nd are held in the core, so these bands lack their levels, some of which may really lie inside a gap."], "values": {"band_gap_by_r²SCANh_in_eV": 3.1}, "structure": {"cell": {"a": 5.62, "b": 7.786, "c": 5.458}, "sites": [["Nd", "4c", 0.0526, 0.25, 0.4872], ["Fe", "4a", 0, 0, 0], ["O", "4c", 0.4758, 0.25, 0.5879], ["O", "8d", 0.2065, 0.5468, 0.7064]], "relaxed_in": "r²SCAN+U (U = 2.5 eV on Fe)", "starting_structure": "a measured one from the Crystallography Open Database"}, "notes_on_the_results": {"notes": ["Band gap (r²SCANh): 3.10 eV, direct, at the zone-boundary point k = (0, 0.5, 0.5). r²SCAN+U's own gap is 2.69 eV, and direct. Here k is in the reciprocal axes of the conventional cell.", "Moments in r²SCANh: Fe 3.94 (3.93 before) μB, with a net moment of 0.00 μB per formula unit."]}, "run_times": {"this_calculation": ["r²SCANh single point with band energies (20 atoms, 36 k-points, bands at 7 k-points, spin-polarised): 8.5 min on 16 vCPUs (AMD EPYC).", "PBEsol+U single point (20 atoms, 18 k-points, spin-polarised): 18 s on 4 vCPUs (AMD EPYC).", "r²SCANh single point (20 atoms, 36 k-points, spin-polarised): 2.2 min on 16 vCPUs (AMD EPYC).", "Together these used 2.9 vCPU-hours."]}}